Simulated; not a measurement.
{"formula": "TaH", "space_group": "Cccm", "property": "surface energy and work function", "of": {"face": "(0 0 1)", "terminations": ["Ta, with H at 1.21 Å beneath it as cut", "H, with Ta at 1.21 Å beneath it as cut"]}, "method": {"name": "r²SCAN on a slab", "program": "dft", "known_error": "In our r²SCAN tests, work functions were 0.2 eV too low on average and up to 0.7 (37 faces of 16 crystals), and five elements' mean surface energies within 21% of measurement; compounds' are untested."}, "notes": ["The surface stress is rough: in our test on one face of a metal, it went from 0.8 to 1.9 N/m with the mesh and the thickness.", "The cut breaks 47.6 Ta–Ta (2.99 to 3.41 Å) and 23.8 Ta–H (1.92 Å) bonds per nm², for the two new faces together.", "The slab's two sides differ, so its energy and stress are their means, and any pair of numbers is in the order of the terminations.", "The slab is bare and stoichiometric. A learned potential (PET-OMat) chose its cut and starting positions, from which r²SCAN relaxed it, with its middle held. A reconstruction may have been missed, and no other thickness was tried.", "The values leave out spin–orbit coupling."], "caution": "Some of these results are doubtful; see the notes after them.", "structure": {"cell": {"a": 3.509, "b": 4.793, "c": 4.851}, "sites": [["Ta", "4e", 0.25, 0.25, 0], ["H", "4a", 0, 0, 0.25]], "relaxed_in": "r²SCAN", "starting_structure": "a calculated one from the Materials Cloud three-dimensional crystals database, as copied in the data set Massive Atomic Diversity", "slab": {"atoms": 24, "thickness_A": 14.6, "surface_cell": {"a": 2.97, "b": 5.78, "gamma": 101.7}}}, "values": {"mean_surface_energy_J_per_m2": 2.56, "work_function_eV": [4.8, 3.99], "mean_tensile_surface_stress_averaged_over_directions_N_per_m": 4.6, "outer_atoms_move_out_from_slab_middle_A": [{"Ta": -0.04}, {"H": -0.25}]}, "ground_state": {"method": "r²SCAN", "program": "dft", "energy_above_hull_meV_per_atom": 0, "magnetic_order": "none"}, "notes_on_the_results": {"notes": ["Relaxing moves H atoms by up to 1.0 Å, so the values are of a face that has rearranged, and may no longer end as it was cut."]}, "run_times": {"this_property": ["The learned potential PET-OMat, first guess at the structure, which DFT may not use (4 atoms): 16 s on 4 vCPUs (Intel Xeon).", "The learned potential PET-OMat, screening and relaxations of candidate slabs, 3 runs (at most 112 atoms): from 42 s (1 face) to 2.6 min (12 faces) on 16 vCPUs (Intel Xeon), summing to 4.1 min.", "r²SCAN relaxation in a fixed cell, 5 runs (cell with vacuum): from 42 s (24 atoms, 104 k-points, 6 steps) to 87 s (48 atoms, 52 k-points, 6 steps) on 16 vCPUs (Intel Xeon), summing to 5.5 min.", "r²SCAN single point, 7 runs: from 13 s (8 atoms, 2,660 k-points) to 95 s (48 atoms, 114 k-points, cell with vacuum) on 16 vCPUs, summing to 4.8 min.", "r²SCAN single point, 2 runs (4 atoms): 31 s (5,244 k-points) and 49 s (5,130 k-points) on 4 vCPUs (Intel Xeon).", "Together these used 4.0 vCPU-hours.", "These runs were for 5 cuts of its faces together."]}}